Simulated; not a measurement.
{"film": "amorphous In–Ga–Zn oxide (In:Ga:Zn = 3:1:1)", "defect": "one added H", "series": "Added H atoms in amorphous In–Ga–Zn oxide (In:Ga:Zn = 3:1:1), from site to site", "method": "Plane-wave PAW DFT in our DFT code, at the one k-point (¼, ¼, ¼) and at the film's own fixed lattice. r²SCAN found the structures, with the middle of a smooth cutoff at 330 eV in the searches and then at 540 eV. HSE06, DD-PBE0 and HISS are single points at those structures, at 510 eV. DD-PBE0 has 1/ε∞ = 0.26 of exact exchange, by the film's calculated ε∞, and HISS is a double range-separated hybrid. An even number of electrons was relaxed without spin, and then tested for a lower magnetic state in r²SCAN, but in the hybrids only at saddles with a narrow gap. \"HSE06, relaxed\" is no single point, but has each structure converged again in HSE06. At each charge DFT relaxed starting structures about the site, and for a full shell that stayed there a learned potential proposed more. The lowest form at the site was taken, which needn't be the lowest in the cell. Where hops were searched, it then settled, step by step, into any lower minimum that it reaches with its electrons kept, either over less than 0.2 eV or, if that minimum is no hop away, by a way no higher than its lowest hop. Values are for the settled form unless they say otherwise. H was searched throughout one sphere, of radius 3.5 Å about an O, so its forms lie at different places. At +1 it's a hydroxyl. At −1 it was searched as H⁻ on metal, and separately as a hydroxyl beside two electrons that metals trap within 4.2 Å of the H, and a level takes the lower of those in each method unless it says otherwise. That second search mostly began by drawing two metals together as the O between them made way. It had no learned potential, hops or settling, so how fast its form arises is unknown, and charge 0 wasn't started from it. A hop moves an O or H by over 1.5 Å to another site, or changes what an H is bonded to. It keeps any trapped electrons at every minimum and saddle on its way, and in r²SCAN has a barrier back of at least 0.15 eV. Its barrier is r²SCAN's highest saddle over the start, with no zero-point energy or correction for images. Where it has several, those within 0.1 eV of that one were tested too, and some lower ones, as where its prefactor is large. Its rate adds the waiting time over any of them that lengthens the wait by a quarter or more in some method. An untested one may still be the slowest. A rate is along that one way, and counts no time in any minimum but the start. A hop's end may fall further. A single hop may be undone, so these aren't the activation energies of diffusion. Climbing-image nudged elastic bands (NEBs) ran towards the likeliest neighbouring minima. A saddle was sought at each hump, and any that converged was relaxed down both sides, until saddles, or NEBs with no hump, joined the two ends, or a few rounds had run. The lowest hops found are given, with each sort of end in turn. Rates are from harmonic transition-state theory with quantum modes and no thermal expansion, times Skodje and Truhlar's tunnelling factor for a parabolic barrier. A prefactor is one saddle's rate divided by exp(−barrier/kT), so it includes the zero-point energy, which the barrier leaves out. Every method's rate has r²SCAN's prefactor, in which any other mode within 15 cm⁻¹ of zero counts as 15. The modes are the whole cell's, at the lower cutoff. Structures and charges are r²SCAN's. In, Ga and Zn count as bonded to O within 2.65, 2.35 and 2.5 Å, and to H within 2.45, 2.2 and 2.25. A bond to O is broken or made if it passes that by 0.15 Å on both sides. Coordinates are in Å from the O, the vacant site, the H or the middle of two H.", "film's_making": "The film is modelled by 8 cubic, periodic and stoichiometric cells of 168 atoms, with no surface and no hydrogen of their own. A learned potential cooled each from a melt, at 10 K/ps from 1,900 to 700 K, at no pressure. r²SCAN relaxed the cells to zero pressure, though a cube keeps a shear stress of about 1 GPa, and aged them: it put a vacancy (neutral, and +2) or a proton at each O, or a hydride beside each metal atom, relaxed, undid that and relaxed again, and kept any form that was over 0.04 eV lower with no O–O or metal–metal bond. A wider search can still find lower ones. A sputtered or ALD film isn't made so, and its structure may differ.", "known_errors": "At 34 sites r²SCAN's search was repeated with twice the effort and another seed. Of their 50 lowest barriers, 37 stayed within 0.05 eV. The rest moved by a median of 24%, and three several-fold, mostly as the defect began in another form. At the full cutoff and with opposite finite differences, 12 hops' r²SCAN prefactors moved by 0.08 of a decade (root mean square; 20%), but the harmonic approximation itself wasn't tested. Converged again in cells eight times as large, in r²SCAN at the lower cutoff, 61 barriers moved by 0.10 eV (root mean square; 12% of their mean), and most where the defect rearranges the film widely. Nine more had saddles whose filled level lay over r²SCAN's conduction edge or within 0.3 eV of it, and at least four of those ionised. Even with their electrons kept at the defect, the nine fell by 25% on average (17% in HSE06 at those structures), and two by over 75%. At the same structures, 31 r²SCAN barriers differed in VASP by 0.05 eV (root mean square; 6%). Against the RPA at the same structures, 36 barriers of defects with H were on average 12% lower in r²SCAN, and 7 to 8% in HSE06 and DD-PBE0, while HISS's scattered by 12%. For 24 of bare vacancies, the root mean square difference was 5% in HSE06 and DD-PBE0, 10% in r²SCAN and 14% in HISS. ", "lab_check": "We found no measurement of single hops in a film, or of H⁻'s, so only H⁺'s long-range diffusion was tested. For H⁺ in crystalline In₂O₃, HSE06's diffusivity at 450 °C was 6 times the measured one, within our bar of 30 times, but its activation energy was 44% (0.21 eV) too high, which misses our bar of 25%. In amorphous InGaZnO₄, HSE06's diffusivity (a geometric mean of eight cells) was off from four measured ones by a factor of 12 (from the logarithms' root mean square), within the bar of 30, being about 12 times too low at 100 °C and 19 times too high at 400. Its activation energy was 54% (0.44 eV) over the slope through those four, which misses the bar of 25%, and the other methods' were 46 to 68% over. The search was widened after the first comparison, in which HSE06 had a factor of 14 and 61%. The four are from one study, by way of a later paper's figure, of films rich in H whose ratio we took to be 1:1:1, and don't lie on one line: deuterium's slope up to 200 °C is 0.89 eV, and H's from 300 °C is 1.29. In crystalline ZnO, where we set no bar as measured slopes disagree, HSE06's diffusivity at 300 °C was about 85 times two measured ones, which traps may lower. Models of films' anneals and transistors' drift that were built on like calculations have missed their tests against measurements.", "cell": {"atoms": "In42 Ga14 Zn14 O98", "side_Å": 13.01, "film's_density_g/cm³": 6.27}, "site": "cell 4, site 144, an O that was chosen at random, apart from its cell's others", "charges": [{"charge": "+1", "start": {"hydrogen_is": "a hydroxyl", "hydrogen": [{"nearest_O_Å": 1.0, "next_O_Å": 1.65, "between_those_O_Å": 2.62, "nearest_O's_metals": "Zn at 1.99 Å (4 O), In at 2.13 Å (5 O), Zn at 2.41 Å (5 O)", "Bader_charge_e": 0.62}]}, "search": "16 relaxations at neighbouring places, 24 NEBs and 21 saddles", "hops": [{"hop": "the proton moves to another O", "saddles_on_the_way": 1, "at_the_highest": "a rearrangement on the way", "H_moves_Å": [0.57], "film's_change": {"furthest_move": "O by 1.06 Å", "move_over_0.5_Å": "4 O", "bonds_broken": "1 Ga–O and 1 Zn–O", "bonds_made": "2 In–O and 3 Ga–O"}, "saddle": {"its_unstable_mode_moves_most": "O", "hydrogen": [{"nearest_O_Å": 1.033, "next_O_Å": 1.56, "between_those_O_Å": 2.54, "nearest_O's_metals": "Ga at 1.89 Å (4 O), Zn at 2.08 Å (4 O), Zn at 2.12 Å (4 O)", "Bader_charge_e": 0.64}], "moving_O's_metals": "Ga at 1.86 Å (4 O), In at 2.13 Å (6 O), In at 2.26 Å (6 O)", "atoms_within_3.5_Å_of_the_moving_O_xyz": "O 0.00 0.00 0.00; Ga -0.14 -1.57 -1.00; In 0.34 1.97 0.74; In -1.18 -0.74 1.78; Ga -2.11 0.81 -1.11; O -0.85 -2.51 0.38; O -1.59 -0.95 -2.05; In 2.24 -1.03 1.40; O -2.70 0.44 0.83; O 2.13 1.12 1.59; O -0.40 1.17 2.65; O -1.64 2.56 0.02; O 1.09 2.80 -1.06; O 0.61 -1.79 2.59; O 0.99 -1.94 -2.38; H 3.30 0.29 -1.08", "imaginary_wavenumber_cm⁻¹": 148}, "end": {"hydrogen_is": "a hydroxyl", "hydrogen": [{"nearest_O_Å": 1.045, "next_O_Å": 1.52, "between_those_O_Å": 2.52, "nearest_O's_metals": "Ga at 1.88 Å (4 O), Zn at 2.07 Å (4 O), Zn at 2.12 Å (4 O)", "Bader_charge_e": 0.64}]}, "end_over_the_start_eV": {"r²SCAN": 0.54, "HSE06": 0.77, "DD-PBE0": 0.79, "HISS": 1.11, "HSE06, relaxed": 0.76}, "barrier_eV": {"r²SCAN": 0.7, "HSE06": 0.89, "DD-PBE0": 0.91, "HISS": 1.19, "HSE06, relaxed": 0.89}, "barrier's_range_across_methods": {"eV": 0.49, "percent_of_their_mean": 54}, "zero-point_change_eV": -0.13, "rates": {"100 °C": {"prefactor_THz": 320.0, "log10_of_the_rate_per_second": {"r²SCAN": 5.1, "HSE06": 2.4, "DD-PBE0": 2.2, "HISS": -1.6, "HSE06, relaxed": 2.5}, "range_in_decades": 6.7, "H's_rate_over_D's": 1.3}, "250 °C": {"prefactor_THz": 160.0, "log10_of_the_rate_per_second": {"r²SCAN": 7.5, "HSE06": 5.6, "DD-PBE0": 5.4, "HISS": 2.7, "HSE06, relaxed": 5.6}, "range_in_decades": 4.8, "H's_rate_over_D's": 1.2}, "400 °C": {"prefactor_THz": 120.0, "log10_of_the_rate_per_second": {"r²SCAN": 8.8, "HSE06": 7.4, "DD-PBE0": 7.2, "HISS": 5.1, "HSE06, relaxed": 7.4}, "range_in_decades": 3.7, "H's_rate_over_D's": 1.2}}}, {"hop": "the proton moves to another O", "saddles_on_the_way": 1, "H_moves_Å": [3.13], "film's_change": {"furthest_move": "Zn by 1.79 Å", "move_over_0.5_Å": "1 Zn", "bonds_broken": "2 Zn–O", "bonds_made": "3 Zn–O"}, "saddle": {"its_unstable_mode_moves_most": "H", "hydrogen": [{"nearest_O_Å": 1.065, "next_O_Å": 1.4, "between_those_O_Å": 2.43, "nearest_O's_metals": "Zn at 1.94 Å (5 O), Zn at 2.03 Å (4 O), Zn at 2.14 Å (5 O)", "Bader_charge_e": 0.61}], "atoms_within_3.5_Å_of_the_moving_H_xyz": "H 0.00 0.00 0.00; O 1.05 0.14 0.02; O -1.30 -0.33 0.40; Zn 0.66 -0.40 1.84; Zn 0.62 2.13 0.10; Zn -1.73 -1.11 -1.27; Zn 1.45 -1.34 -1.46; O -0.17 -0.63 -2.49; O -0.99 2.26 -1.00; Zn -0.29 1.29 -2.49; In -2.33 -0.05 2.13; O -0.59 0.18 3.28; O 1.89 2.44 -1.39; O 1.06 -2.21 2.34; O 0.51 2.79 1.91", "imaginary_wavenumber_cm⁻¹": 77}, "end": {"hydrogen_is": "a hydroxyl", "hydrogen": [{"nearest_O_Å": 0.99, "next_O_Å": 1.71, "between_those_O_Å": 2.66, "nearest_O's_metals": "Zn at 2.00 Å (5 O), Zn at 2.24 Å (5 O), In at 2.24 Å (6 O)", "Bader_charge_e": 0.61}]}, "end_over_the_start_eV": {"r²SCAN": 0.04, "HSE06": 0.09, "DD-PBE0": 0.09, "HISS": 0.16, "HSE06, relaxed": 0.08}, "barrier_eV": {"r²SCAN": 1.29, "HSE06": 1.27, "DD-PBE0": 1.28, "HISS": 1.34, "HSE06, relaxed": 1.27}, "barrier's_range_across_methods": {"eV": 0.07, "percent_of_their_mean": 5}, "zero-point_change_eV": -0.05, "rates": {"100 °C": {"prefactor_THz": 28.0, "log10_of_the_rate_per_second": {"r²SCAN": -3.9, "HSE06": -3.8, "DD-PBE0": -3.9, "HISS": -4.6, "HSE06, relaxed": -3.7}, "range_in_decades": 0.9, "H's_rate_over_D's": 1.6}, "250 °C": {"prefactor_THz": 18.0, "log10_of_the_rate_per_second": {"r²SCAN": 0.9, "HSE06": 1.0, "DD-PBE0": 0.9, "HISS": 0.4, "HSE06, relaxed": 1.0}, "range_in_decades": 0.6, "H's_rate_over_D's": 1.4}, "400 °C": {"prefactor_THz": 14.0, "log10_of_the_rate_per_second": {"r²SCAN": 3.5, "HSE06": 3.6, "DD-PBE0": 3.5, "HISS": 3.2, "HSE06, relaxed": 3.7}, "range_in_decades": 0.5, "H's_rate_over_D's": 1.3}}}, {"hop": "the proton moves to another O", "saddles_on_the_way": 1, "H_moves_Å": [1.44], "film's_change": {"furthest_move": "O by 0.61 Å", "move_over_0.5_Å": "1 O", "bonds_broken": "1 In–O"}, "saddle": {"its_unstable_mode_moves_most": "H", "hydrogen": [{"nearest_O_Å": 1.257, "next_O_Å": 1.29, "between_those_O_Å": 2.46, "nearest_O's_metals": "In at 2.18 Å (6 O), In at 2.30 Å (5 O), In at 2.48 Å (6 O)", "Bader_charge_e": 0.6}], "atoms_within_3.5_Å_of_the_moving_H_xyz": "H 0.00 0.00 0.00; O -0.63 0.70 0.83; O 0.50 -1.13 -0.36; In -0.53 -1.51 1.46; O 0.90 1.10 -2.00; Zn 2.50 0.83 -0.93; Zn 2.34 -1.48 0.67; O 1.26 -1.01 2.36; Zn 0.24 -2.13 -2.07; O 2.36 1.61 0.87; In -2.46 1.79 0.34; In 0.62 2.79 1.31; Ga 0.04 2.68 -2.02; O -3.32 0.10 -0.64", "imaginary_wavenumber_cm⁻¹": 1431}, "end": {"hydrogen_is": "a hydroxyl", "hydrogen": [{"nearest_O_Å": 0.986, "next_O_Å": 2.02, "between_those_O_Å": 2.97, "nearest_O's_metals": "In at 2.21 Å (6 O), In at 2.26 Å (5 O), In at 2.57 Å (6 O)", "Bader_charge_e": 0.61}]}, "end_over_the_start_eV": {"r²SCAN": 0.8, "HSE06": 0.8, "DD-PBE0": 0.81, "HISS": 0.81, "HSE06, relaxed": 0.79}, "barrier_eV": {"r²SCAN": 1.41, "HSE06": 1.48, "DD-PBE0": 1.49, "HISS": 1.64, "HSE06, relaxed": 1.46}, "barrier's_range_across_methods": {"eV": 0.24, "percent_of_their_mean": 16}, "zero-point_change_eV": -0.16, "rates": {"100 °C": {"prefactor_THz": 110000.0, "log10_of_the_rate_per_second": {"r²SCAN": -2.0, "HSE06": -2.9, "DD-PBE0": -3.2, "HISS": -5.2, "HSE06, relaxed": -2.7}, "range_in_decades": 3.2, "H's_rate_over_D's": 10.0}, "250 °C": {"prefactor_THz": 13000.0, "log10_of_the_rate_per_second": {"r²SCAN": 2.6, "HSE06": 1.9, "DD-PBE0": 1.7, "HISS": 0.3, "HSE06, relaxed": 2.0}, "range_in_decades": 2.3, "H's_rate_over_D's": 3.8}, "400 °C": {"prefactor_THz": 5700.0, "log10_of_the_rate_per_second": {"r²SCAN": 5.2, "HSE06": 4.7, "DD-PBE0": 4.6, "HISS": 3.5, "HSE06, relaxed": 4.8}, "range_in_decades": 1.8, "H's_rate_over_D's": 2.6}}, "notes": ["Its prefactor is unusually large, as the modes are much softer at the saddle. The harmonic rate may be too high."]}]}, {"charge": "−1", "start": {"hydrogen_is": "H on metal", "hydrogen": [{"nearest_O_Å": 2.353, "its_metals": "Ga at 1.67 Å (4 O), In at 1.79 Å (5 O)", "Bader_charge_e": -0.46}]}, "search": "22 relaxations at neighbouring places, 12 NEBs and 16 saddles", "ionising": "It can give electrons to the conduction band, as it becomes a hydroxyl. In r²SCAN the lowest such way found has its top 1.07 eV over the start. That is only an upper bound, and has no rate, since the band lies well over its true edge at this k-point. That way is lower than any hop that was found at this charge, so in r²SCAN it would probably ionise first.", "hops": [{"hop": "H moves among the metals", "saddles_on_the_way": 1, "H_moves_Å": [3.65], "film's_change": {"furthest_move": "In by 0.33 Å", "bonds_made": "1 Ga–O"}, "saddle": {"its_unstable_mode_moves_most": "H", "hydrogen": [{"nearest_O_Å": 2.47, "its_metals": "Ga at 1.69 Å (4 O)", "Bader_charge_e": -0.45}], "atoms_within_3.5_Å_of_the_moving_H_xyz": "H 0.00 0.00 0.00; Ga -0.45 -1.31 0.96; O 0.76 -2.35 0.03; O -1.19 0.08 2.17; O -2.12 -1.43 0.01; O 0.51 2.55 1.28; In -1.57 -1.46 -1.98; Ga -2.58 0.76 1.14; In -1.01 2.23 -1.75; O 0.69 1.40 -2.60; O -2.46 1.90 -0.29; O 3.18 0.93 0.56; Ga 2.27 2.47 0.64; O 0.18 -1.48 -3.08; O -1.86 0.49 -2.85", "imaginary_wavenumber_cm⁻¹": 89}, "end": {"hydrogen_is": "H on metal", "hydrogen": [{"nearest_O_Å": 2.56, "its_metals": "In at 1.88 Å (5 O), In at 2.30 Å (5 O)", "Bader_charge_e": -0.45}]}, "end_over_the_start_eV": {"r²SCAN": 0.62, "HSE06": 0.66, "DD-PBE0": 0.66, "HISS": 0.73, "HSE06, relaxed": 0.64}, "barrier_eV": {"r²SCAN": 1.17, "HSE06": 1.15, "DD-PBE0": 1.15, "HISS": 1.15, "HSE06, relaxed": 1.16}, "barrier's_range_across_methods": {"eV": 0.02, "percent_of_their_mean": 2}, "zero-point_change_eV": -0.03, "rates": {"100 °C": {"prefactor_THz": 18.0, "log10_of_the_rate_per_second": {"r²SCAN": -2.5, "HSE06": -2.3, "DD-PBE0": -2.3, "HISS": -2.2, "HSE06, relaxed": -2.4}, "range_in_decades": 0.3, "H's_rate_over_D's": 1.5}, "250 °C": {"prefactor_THz": 15.0, "log10_of_the_rate_per_second": {"r²SCAN": 1.9, "HSE06": 2.1, "DD-PBE0": 2.1, "HISS": 2.1, "HSE06, relaxed": 2.0}, "range_in_decades": 0.2, "H's_rate_over_D's": 1.3}, "400 °C": {"prefactor_THz": 13.0, "log10_of_the_rate_per_second": {"r²SCAN": 4.4, "HSE06": 4.5, "DD-PBE0": 4.5, "HISS": 4.5, "HSE06, relaxed": 4.5}, "range_in_decades": 0.2, "H's_rate_over_D's": 1.2}}}, {"hop": "H moves among the metals", "saddles_on_the_way": 1, "H_moves_Å": [3.82], "film's_change": {"furthest_move": "O by 1.16 Å", "move_over_0.5_Å": "3 O", "bonds_broken": "1 In–O", "bonds_made": "2 In–O"}, "saddle": {"its_unstable_mode_moves_most": "H", "hydrogen": [{"nearest_O_Å": 2.242, "its_metals": "Ga at 1.67 Å (4 O), In at 2.24 Å (5 O), In at 2.39 Å (6 O)", "Bader_charge_e": -0.43}], "atoms_within_3.5_Å_of_the_moving_H_xyz": "H 0.00 0.00 0.00; Ga -0.59 1.55 -0.17; O -0.46 -2.09 0.67; In 0.42 -0.59 -2.12; O 0.73 1.51 -1.59; In -0.35 -0.55 2.30; O -1.90 0.85 1.20; O 1.76 -0.37 2.03; O 2.34 -0.92 -1.20; In 1.84 -2.07 0.56; Zn 2.64 1.18 -0.93; O -2.02 2.08 -1.31; O -0.83 3.23 0.74; Ga -0.64 -3.34 -0.76", "imaginary_wavenumber_cm⁻¹": 439}, "end": {"hydrogen_is": "H on metal", "hydrogen": [{"nearest_O_Å": 2.327, "its_metals": "In at 1.73 Å (5 O)", "Bader_charge_e": -0.33}]}, "end_over_the_start_eV": {"r²SCAN": 0.98, "HSE06": 0.95, "DD-PBE0": 0.95, "HISS": 0.99, "HSE06, relaxed": 0.94}, "barrier_eV": {"r²SCAN": 1.79, "HSE06": 1.93, "DD-PBE0": 1.96, "HISS": 2.24, "HSE06, relaxed": 1.92}, "barrier's_range_across_methods": {"eV": 0.45, "percent_of_their_mean": 23}, "zero-point_change_eV": -0.12, "rates": {"100 °C": {"prefactor_THz": 3400.0, "log10_of_the_rate_per_second": {"r²SCAN": -8.7, "HSE06": -10.6, "DD-PBE0": -10.9, "HISS": -14.7, "HSE06, relaxed": -10.4}, "range_in_decades": 6.0, "H's_rate_over_D's": 1.7}, "250 °C": {"prefactor_THz": 1900.0, "log10_of_the_rate_per_second": {"r²SCAN": -2.0, "HSE06": -3.3, "DD-PBE0": -3.6, "HISS": -6.3, "HSE06, relaxed": -3.2}, "range_in_decades": 4.3, "H's_rate_over_D's": 1.5}, "400 °C": {"prefactor_THz": 1500.0, "log10_of_the_rate_per_second": {"r²SCAN": 1.8, "HSE06": 0.7, "DD-PBE0": 0.5, "HISS": -1.6, "HSE06, relaxed": 0.8}, "range_in_decades": 3.3, "H's_rate_over_D's": 1.5}}, "notes": ["Its prefactor is unusually large, as the modes are much softer at the saddle. The harmonic rate may be too high."]}]}], "note_on_the_runs": "A run of rough relaxations has up to four, with the time of all and the steps of the longest.", "run_times": ["rough r²SCAN relaxations of a search, in our DFT code, 10 runs (169 atoms): 191 to 569 s each on 8 vCPUs (AMD EPYC).", "rough r²SCAN bands, with their saddles and descents, in our DFT code, 36 runs (169 atoms): 131 to 1,752 s each on 8 vCPUs (AMD EPYC, Intel Xeon).", "r²SCAN saddle search and single point, in our DFT code, 6 runs (169 atoms): 209 to 239 s each on 8 vCPUs (AMD EPYC).", "single points in HSE06, DD-PBE0, HISS, with the search for lower states, in our DFT code, 10 runs (169 atoms): 37 to 39 s each on one H200.", "HSE06 saddle search and single point, in our DFT code, 5 runs (169 atoms): 28 to 35 s each on one H200.", "r²SCAN relaxation and single point, in our DFT code, 5 runs (169 atoms): 162 to 236 s each on 8 vCPUs (AMD EPYC, Intel Xeon).", "HSE06 relaxation and single point, in our DFT code, 5 runs (169 atoms): 21 to 34 s each on one H200.", "the whole cell's rough r²SCAN force constants, by finite differences, in our DFT code (169 atoms): 189 s on one H100.", "the whole cell's rough r²SCAN force constants, by finite differences, in our DFT code, 6 runs (169 atoms): 151 to 199 s each on one H200."]}